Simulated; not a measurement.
{"title": "Dissociative adsorption, on bare amorphous InGaZnO₄: SiH₃(NiPr₂) dissociates at its bond to NiPr₂", "sort": "dissociative adsorption", "process": "Steps of this sort occur in chemical vapour and atomic layer deposition. These molecules and this surface are one of many combinations that were calculated for comparison, and need not be a working process.", "equation": "SiH₃(NiPr₂) → SiH₃* + NiPr₂*", "notation": "A star marks what is bound to the surface. NiPr₂ is diisopropylamido.", "surface": "bare amorphous InGaZnO₄", "molecules": ["SiH₃(NiPr₂), (diisopropylamino)silane (DIPAS)"], "series": [{"series": "on several surfaces: SiH₃(NiPr₂) dissociates at its bond to NiPr₂", "what_changes": "the surface", "here": "bare amorphous InGaZnO₄"}], "method": {"slab": "The slab was cut from a glass that the learned potential PET-MAD-S 1.6 quenched from the melt, and that r²SCAN+rVV10 relaxed to zero stress. Its lower part is held, and carries three split water molecules. That potential placed the water, and annealed the slab, and r²SCAN+rVV10 then chose among several forms. This is one patch of 1.2 nm² of one glass, whose sites differ from each other and from other patches'. For this record DFT relaxed all but the 49 held atoms of the slab's 93 (Ga₁₂In₁₂Zn₁₂H₆O₅₁), in a periodic cell of 10.83 by 10.76 Å at 88° (1.16 nm²) that is 30 Å high. Any DFT that went into making the slab beforehand, as for its lattice constants, was done in our DFT code, another plane-wave PAW code.", "dft": "Plane-wave PAW DFT in VASP 6.6.1, with a cutoff of 500 eV, the Γ point alone, Gaussian smearing of 0.01 eV and a dipole correction. Each gas is one molecule in a box, at the same cutoff. The PAW datasets are VASP's C_GW_new, Ga_d, H_GW, In_d, N_GW_new, O_GW_new, Si and Zn_GW, whose projectors are applied in real space on slabs. Structures were converged on r²SCAN+rVV10's own forces, to 0.03 eV/Å unless a doubt says otherwise, by our optimiser, in which a learned potential only chooses the next point. Each energy is then a single point from a fresh start, with its total moment held at a whole number. Where a closed shell on a slab had orbitals that polarise easily, or a narrow gap, a start with opposed moments was tried too, and a triplet if that won, if the gap was narrow or, in r²SCAN+rVV10, if one atom had filled and empty levels close together. A molecule with a small gap was tried at other total moments. Other methods began from r²SCAN+rVV10's moments, and on a slab kept an open shell's total. The lowest state is given, and that search can miss a lower one. The values in HSE06-D3(BJ), rev-vdW-DF2 and RPBE are such single points on r²SCAN+rVV10's structures, and not those methods' own minima or saddles. RPBE has no dispersion term, so can put a state that dispersion binds, as it does a large adsorbed molecule, far too high. Short launches in RPBE start each run, seed its spins, and print the charges of r²SCAN+rVV10's orbitals, which they then hold still. Their energies and forces, of which VASP can warn, aren't used.", "search": "Paths were searched with the potential PET-MAD (PET-MAD-S 1.6, learned from r²SCAN without spin), with D3(BJ) added. From 8 choices of reacting atoms it relaxed 197 poses with the bonds half made, tried to climb from 40 of them to saddles, and drove the bonds from 20 other starts, and found 15 paths, repeats included. The choices were of these sorts: with the molecule's Si brought to an O atom bonded to two Ga, and its N to a Zn atom bonded to three O; with the molecule's Si brought to an O atom bonded to one Ga and one In, and its N to an In atom bonded to four O, across the bond between those; with the molecule's Si brought to an O atom bonded to one Ga and one In, and its N to a Ga atom bonded to four O; with the molecule's Si brought to an O atom bonded to two Ga, and its N to a Ga atom bonded to four O, across the bond between those; with the molecule's Si brought to an O atom bonded to two Ga and one Zn, and its N to a Zn atom bonded to three O, across the bond between those; with the molecule's Si brought to an O atom bonded to three Zn, and its N to a Zn atom bonded to three O, across the bond between those; with the molecule's Si brought to an O atom bonded to one Ga and one In, and its N to a Ga atom bonded to four O, across the bond between those; with the molecule's Si brought to an O atom bonded to one Ga, one In and one Zn, and its N to a Zn atom bonded to three O, across the bond between those. A second learned potential made 184 further searches for saddles and relaxed 200 poses of the adsorbed gas. 6 of the lowest paths were then tried in DFT. A path, or another reaction altogether, may exist."}, "known_errors": ["This sort of step missed our check against measurements. Against 2 measured activation energies of water's and methanol's sticking on Si(001), with zero-point terms added, r²SCAN+rVV10 was off by 0.45 eV on average (123% of their mean size), and too low in each. On the same structures the error was 0.27 eV (74%) in HSE06-D3(BJ), 0.33 eV (92%) in rev-vdW-DF2, 0.15 eV (40%) in RPBE. An apparent activation energy of sticking is only a rough measure of the saddle's energy from the gas. No precursor was checked. These checks, and any counts of repeated searches, are from calculations in our DFT code, another code. On our DFT code's structures for 81 cases, VASP's barriers and energies differed from that code's by a mean 0.016 eV in r²SCAN+rVV10 (1.4% of their mean size), by 0.009 eV or less in HSE06-D3(BJ) and RPBE (under 1%), and by 0.031 eV in rev-vdW-DF2 (3%). In the 38 quickest of 64 cases that were repeated whole, r²SCAN+rVV10's values differed by a median 0.013 eV (1%). But three of those searches ended with another path or site, and had values up to fourfold, or 1.5 eV, apart.", "In 97 random steps of this kind, searched with one potential, a second search with twice the tries found a path more than 0.1 eV lower, or one with no barrier, in 16, where barriers averaged 0.9 eV. Three slower ones hadn't ended, and neither search can find a mechanism that wasn't among its routes.", "In our DFT code, a finer k-mesh moved barriers and reaction energies by under 0.01 eV on average (under 1%), and by 0.17 eV at most.", "Energies are electronic ones, extrapolated to no smearing, with no zero-point, thermal or entropy terms and no spin–orbit coupling. They hold for this slab and coverage, and the slab's size wasn't varied for this case."], "reacting_bonds": {"where_the_product's_search_began": "with the molecule's Si brought to an O atom bonded to two Ga, and its N to a Ga atom bonded to four O, across the bond between those", "bonds_to_form": ["Si94–O66", "N101–Ga81"], "bonds_to_break": ["Si94–N101"], "bonds_free_to_break_or_stay": ["O66–Ga81"]}, "outcome": "No path for this step was found, so the barrier is unknown. One search ended thus: “The search hadn't ended after 135 DFT calculations.” The surface after the step is the product that the potential put first, relaxed by DFT. The lowest product found is another.", "values": [{"quantity": "barrier", "definition": "No path was found.", "eV": null}, {"quantity": "adsorption energy", "definition": "The energy of the adsorbed complex less that of the reactants apart. It's negative where the gas binds, before it reacts. Places near the reacting sites were searched, and DFT also began from the lowest pose of a separate search over the whole face.", "eV": {"r²SCAN+rVV10": -1.87, "HSE06-D3(BJ)": -1.83, "rev-vdW-DF2": -1.5, "RPBE": 0.37}, "agreement": "The slab's 3 methods with dispersion agree on the sign, and span 0.37 eV, or 20% of r²SCAN+rVV10's value. RPBE, without dispersion, has the opposite sign to r²SCAN+rVV10."}, {"quantity": "reaction energy", "definition": "The energy of the surface after the step less that of the reactants apart. It's negative where the step releases energy.", "eV": {"r²SCAN+rVV10": -2.72, "HSE06-D3(BJ)": -2.63, "rev-vdW-DF2": -2.19, "RPBE": -0.14}, "agreement": "The slab's 3 methods with dispersion agree on the sign, and span 0.53 eV, or 19% of r²SCAN+rVV10's value. RPBE, without dispersion, has the same sign as r²SCAN+rVV10."}, {"quantity": "reaction energy to the lowest product found", "definition": "The same equation's energy, to the lowest product of a separate search over sites and conformers, which a learned potential proposed and DFT relaxed. No path to that product was calculated. This case's series take this value. Its route or site, before it relaxed: with the molecule's Si brought to an O atom bonded to two Ga, and its N to a Ga atom bonded to four O, across the bond between those. In it O66 is bonded to Si94 and Ga83; Ga81 is bonded to O67, O79, O69 and N101; Si94 is bonded to H97, H95, H96 and O66; N101 is bonded to C102, C99, Ga81 and Ga83.", "eV": {"r²SCAN+rVV10": -2.77, "HSE06-D3(BJ)": -2.67, "rev-vdW-DF2": -2.21, "RPBE": -0.13}, "agreement": "The slab's 3 methods with dispersion agree on the sign, and span 0.56 eV, or 20% of r²SCAN+rVV10's value. RPBE, without dispersion, has the same sign as r²SCAN+rVV10."}], "notes": ["HSE06-D3(BJ)'s exact exchange is on VASP's coarser grid (PRECFOCK = Fast). "], "states": {"about": "All of these are r²SCAN+rVV10's, unless a key names another method. An atom's number is its place in the cell, and a bonded neighbour is any atom within about 1.3 times the sum of the covalent radii, which at a saddle can be a mere contact. Energies count from the surface before the step, with any arriving gas far away. Stiff vibrations are the harmonic ones above 1300 cm⁻¹, of the atoms around the reacting bonds alone. A slab's gap and edges are those of the whole thin slab at its k-points, surface states and underside included, so they aren't the material's own. Where a molecule has no bound empty level, its LUMO is a state of its box. The dipole is the whole cell's, and is positive where its positive end is on top. Bader's charges are from VASP's smooth valence density, in basins that critic2 found, and in tests lay up to 0.23 e from those of our DFT code (about 6% of Si's, and 10% of H's). ", "in_order": [{"state": "the surface before the step", "is": "a minimum", "lengths_Å": {"O66–Ga81": 1.82}, "bonded_neighbours_Å": {"O66": "Ga81 1.82, Ga83 1.83", "Ga81": "O66 1.82, O67 1.87, O79 1.90, O69 1.90"}, "bader_charges_e": {"O66": -1.18, "Ga81": 1.88}, "gap_eV": {"r²SCAN+rVV10": 1.92, "HSE06-D3(BJ)": 2.99}, "band_edges_from_the_vacuum_eV": {"r²SCAN+rVV10": {"highest_filled": -7.24, "lowest_empty": -5.32}, "HSE06-D3(BJ)": {"highest_filled": -8.03, "lowest_empty": -5.04}}, "dipole_e_Å": -1.21}, {"state": "the arriving gas", "is": "a molecule of SiC₆H₁₇N", "lengths_Å": {"Si94–N101": 1.72}, "stiff_vibrations_per_cm": [1367, 1401, 2144, 2209, 2221, 2992, 3025], "bonded_neighbours_Å": {"Si94": "H96 1.48, H97 1.48, H95 1.49, N101 1.72", "N101": "C99 1.47, C102 1.47, Si94 1.72"}, "bader_charges_e": {"Si94": 2.74, "N101": -1.56}, "homo_lumo_gap_eV": {"r²SCAN+rVV10": 4.94, "HSE06-D3(BJ)": 5.33}}, {"state": "the adsorbed complex", "is": "a minimum off the path, the lowest that was found with the gas whole, which may lie at another site", "energy_eV": -1.87, "lengths_Å": {"Si94–N101": 1.95, "Si94–O82": 1.81, "N101–Zn62": 2.06}, "stiff_vibrations_per_cm": [1313, 1351, 1385, 1625, 2182, 2212, 2915, 3041], "bonded_neighbours_Å": {"Zn62": "O74 1.98, O71 1.98, O80 2.10, N101 2.06", "O82": "Si94 1.81, Ga84 1.83, In63 2.11", "Si94": "H95 1.48, H96 1.48, H97 1.59, O82 1.81, N101 1.95", "N101": "C99 1.52, C102 1.52, Si94 1.95, Zn62 2.06"}, "bader_charges_e": {"Zn62": 1.24, "O82": -1.38, "Si94": 2.83, "N101": -1.3, "sum over the atoms from the gas": 0.28}, "gap_eV": {"r²SCAN+rVV10": 1.92, "HSE06-D3(BJ)": 2.82}, "dipole_e_Å": -0.64, "other_bonds_since_the_reactants": "Zn62–N101, In63–H97 and O82–Si94 formed"}, {"state": "the surface after the step", "is": "a minimum", "energy_eV": -2.72, "lengths_Å": {"Si94–O66": 1.61, "N101–Ga81": 1.96, "Si94–N101": 3.96, "O66–Ga81": 4.47}, "stiff_vibrations_per_cm": [1317, 1365, 2085, 2168, 2184, 2986, 3010], "bonded_neighbours_Å": {"O66": "Si94 1.61, Ga83 1.88", "Ga81": "O67 1.81, O79 1.89, O69 1.90, N101 1.96", "Si94": "H97 1.49, H95 1.49, H96 1.50, O66 1.61", "N101": "C99 1.50, C102 1.50, Ga81 1.96, Ga83 2.21"}, "bader_charges_e": {"O66": -1.5, "Ga81": 1.82, "Si94": 2.78, "N101": -1.21, "sum over the atoms from the gas": 0.39}, "gap_eV": {"r²SCAN+rVV10": 2.08, "HSE06-D3(BJ)": 3.2}, "band_edges_from_the_vacuum_eV": {"r²SCAN+rVV10": {"highest_filled": -6.21, "lowest_empty": -4.13}, "HSE06-D3(BJ)": {"highest_filled": -7.04, "lowest_empty": -3.84}}, "dipole_e_Å": -0.47, "other_bonds_since_the_reactants": "Ga83–N101 formed"}]}, "structures": {"about": "Positions in Å of the reacting groups and the atoms that hold them, with the vacuum along +z. The slab is periodic in its plane, so two bonded atoms may be printed a cell apart. The minima and saddles are r²SCAN+rVV10's.", "the surface before the step": "O66 7.39 7.85 17.01; O67 8.36 7.85 14.57; O69 10.45 6.85 16.50; O79 8.85 4.96 15.85; Ga81 8.59 6.81 16.11; Ga83 7.02 8.88 15.55", "the surface after the step": "O66 5.04 9.55 16.34; O67 8.14 7.89 14.76; O69 10.37 6.83 16.49; O79 8.83 4.90 15.86; Ga81 8.51 6.75 16.12; Ga83 6.68 8.99 15.60; Si94 4.39 10.41 17.53; H95 3.86 9.55 18.63; H96 3.22 11.21 17.03; H97 5.35 11.37 18.13; C98 8.42 9.71 18.07; C99 7.78 8.38 18.47; C100 8.80 7.57 19.27; N101 7.23 7.67 17.28; C102 6.01 6.85 17.61; C103 5.53 6.11 16.38; C104 6.19 5.85 18.75; H105 9.26 9.51 17.38; H106 7.71 10.40 17.61; H107 8.85 10.21 18.95; H108 6.91 8.62 19.11; H109 9.73 7.48 18.71; H110 8.45 6.57 19.52; H111 9.02 8.09 20.21; H112 5.23 7.58 17.90; H113 6.26 5.34 16.08; H114 5.36 6.75 15.51; H115 4.61 5.57 16.61; H116 6.38 6.33 19.71; H117 5.27 5.27 18.84; H118 7.00 5.15 18.53"}, "run_times": ["search for the step's paths with the learned potential PET-MAD and D3(BJ) (118 atoms): 6,444 s on 16 vCPUs (AMD EPYC).", "first guesses at the step's saddles with the learned potential PET-MAD and D3(BJ) (118 atoms): 447 s on 16 vCPUs (AMD EPYC).", "searches for saddles and their ends with a learned potential, and not DFT, 3 runs (118 atoms): 57 to 356 s each on one shared H100.", "turning groups about their bonds, with no energies: 3 s on 4 vCPUs (AMD EPYC).", "relaxations with a learned potential, and not DFT, 2 runs (118 atoms): 29 to 72 s each on one shared H100.", "checks of the proposed structures with the learned potential PET-MAD and D3(BJ), 2 runs (118 atoms): 22 to 161 s each on 8 vCPUs (Intel Xeon).", "r²SCAN+rVV10 relaxation in VASP, with the learned potential PET-MAD choosing the steps, 11 runs (93 to 118 atoms): 1,013 to 5,081 s each on 32 vCPUs (AMD EPYC, Intel Xeon).", "r²SCAN+rVV10 single point in VASP, after a rough start in RPBE, 10 runs (93 to 118 atoms): 735 to 1,622 s each on 32 vCPUs (AMD EPYC, Intel Xeon).", "r²SCAN+rVV10 relaxation of a molecule in VASP, with the learned potential PET-MAD choosing the steps (25 atoms): 618 s on 8 vCPUs (Intel Xeon).", "r²SCAN+rVV10 single point of a molecule in VASP, after a rough start in RPBE (25 atoms): 354 s on 8 vCPUs (AMD EPYC).", "r²SCAN+rVV10 search for saddles and their ends in VASP, with the learned potential PET-MAD choosing the steps (118 atoms): 86,520 s on 32 vCPUs (AMD EPYC).", "search for the lowest product with the learned potential PET-MAD and D3(BJ) (118 atoms): 393 s on 16 vCPUs (Intel Xeon).", "rev-vdW-DF2 single point in VASP, after a rough start in RPBE, 4 runs (93 to 118 atoms): 536 to 1,891 s each on 16 vCPUs (AMD EPYC, Intel Xeon).", "RPBE single point in VASP, after a rough start in RPBE, 4 runs (93 to 118 atoms): 461 to 1,157 s each on 16 vCPUs (AMD EPYC).", "HSE06-D3(BJ) single point in VASP, after a rough start in RPBE, 4 runs (93 to 118 atoms): 978 to 3,605 s each on 32 vCPUs (AMD EPYC, Intel Xeon).", "rev-vdW-DF2 single point of a molecule in VASP, after a rough start in RPBE (25 atoms): 179 s on 8 vCPUs (AMD EPYC).", "RPBE single point of a molecule in VASP, after a rough start in RPBE (25 atoms): 101 s on 8 vCPUs (AMD EPYC).", "HSE06-D3(BJ) single point of a molecule in VASP, after a rough start in RPBE (25 atoms): 85 s on 8 vCPUs (AMD EPYC).", "r²SCAN+rVV10 force constants by finite differences in VASP, 3 runs (93 to 118 atoms): 6,572 to 30,264 s each on 32 vCPUs (AMD EPYC, Intel Xeon).", "r²SCAN+rVV10 force constants by finite differences in VASP (25 atoms): 5,791 s on 8 vCPUs (AMD EPYC)."]}